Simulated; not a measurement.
{"formula": "Ca4AlN", "space_group": "Cmcm", "property": "magnetic moments under pressure", "method": {"name": "r²SCAN+rVV10, from cells of slightly less and more volume with the shape and atoms relaxed, at 0 K", "program": "dft", "known_error": "In our tests of r²SCAN on three strongly magnetic metals, the net moment's fall with pressure was within 12% of the measured one in two of them, but three times too small in YFe₂, and in 29 crystals whose d ln m/d ln V was 1 or more, another meta-GGA found no magnetic order in half, and typically differed by a factor of two in the rest."}, "notes": ["Its molecules, chains or layers are only weakly bound to one another, so the modulus, and any slope per GPa, is rough.", "The remaining notes are on the crystal's structure and ground state.", "r²SCAN+rVV10 can give a metal moments that are too large, or that the real one lacks, and can choose the wrong order."], "caution": "Some of these results are doubtful; see the notes after them.", "structure": {"cell": {"a": 5.016, "b": 17.777, "c": 6.975}, "sites": [["Ca", "4a", 0, 0, 0], ["Ca", "4c", 0, 0.4143, 0.25], ["Ca", "8f", 0, 0.1825, 0.509], ["Al", "4c", 0, 0.6183, 0.25], ["N", "4c", 0, 0.906, 0.25]], "relaxed_in": "r²SCAN+rVV10", "starting_structure": "a calculated one from the Alexandria database"}, "values": {"log_moment_slope_with_log_volume": 0.22, "hydrostatic_bulk_modulus_GPa": 36.9}, "ground_state": {"method": "r²SCAN+rVV10", "program": "dft", "energy_above_hull_meV_per_atom": 19, "magnetic_order": "ferromagnetic", "kind_of_order_is_decided_in_this_method": false}, "notes_on_the_results": {"notes": ["With 2% less and more volume (steps of 0.02 in ln V), and the shape and atoms relaxed, in the same magnetic order, the pressure changes by +0.77 and −0.70 GPa, which is a bulk modulus of 36.9 GPa. Each 1% of volume changes a by 0.20%, b by 0.51% and c by 0.29%.", "The integral of the spin density's size, which is 0.14 μB per atom, changes by −0.43% when squeezed and by +0.44% when stretched, so d ln m/d ln V is 0.22. The net moment changes by −0.002 and +0.003 μB per formula unit.", "In this method a strain lowers the structure's energy, so it is mechanically unstable, and these results are for it with its symmetry kept.", "The remaining notes are on the crystal's structure and ground state.", "The magnetic order is undecided, since no order with opposed spins was tried."]}, "run_times": {"this_property": ["r²SCAN+rVV10 relaxation in a fixed cell, 8 runs (12 atoms, 320 k-points, spin-polarised): from 45 s (2 steps) to 90 s (4 steps) on 16 vCPUs, summing to 8.4 min."]}}